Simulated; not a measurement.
{"formula": "CaYAgGe", "space_group": "F-43m", "property": "relaxed structure and formation energy", "method": {"name": "r²SCAN", "program": "dft", "known_error": "On alloys and other crystals with few anions or none in our tests, it missed measured formation enthalpies by 0.05 eV per atom and volumes by 1.5% on average. Its competing phases and elements may have used any of our builds. Put on one zero, their energies agreed within 0.13 meV per atom in nine of ten, but about one magnetic run in fifty ended in another state."}, "notes": ["A learned potential took the relaxation's first steps, and DFT finished it. No distortion of lower symmetry was looked for, except any that an order of spins or orbitals brings, so the crystal may be unstable against one.", "The hull is built from a list of measured and predicted phases of these elements, in the same method. Most of those were relaxed by a learned potential and then loosely by DFT, which in a few left the potential's cell as it was.", "In our tests the cohesive energies of 22 transition metals missed by 0.4 eV per atom on average, and a compound carries its elements' errors in proportion.", "The states at the Fermi level are averaged over about 0.1 eV.", "The formation energy is relative to fcc Ca, hcp Y (ferromagnetic in r²SCAN, unlike the real metal; the moments lower that metal by about 40 meV per Y atom), fcc Ag and diamond Ge.", "Our list of phases has no other structure of this formula, so none was compared."], "structure": {"cell": {"a": 7.203}, "sites": [["Ca", "4a", 0, 0, 0], ["Y", "4b", 0.5, 0.5, 0.5], ["Ag", "4c", 0.25, 0.25, 0.25], ["Ge", "4d", 0.75, 0.75, 0.75]], "relaxed_in": "r²SCAN", "before_relaxation": {"source": "a calculated one from the Alexandria database", "space_group": "F-43m", "cell": {"a": 7.248}, "sites": [["Ca", "4a", 0, 0, 0], ["Y", "4b", 0.5, 0.5, 0.5], ["Ag", "4c", 0.25, 0.25, 0.25], ["Ge", "4d", 0.75, 0.75, 0.75]]}}, "values": {"formation_energy_eV_per_atom": -0.575, "energy_above_hull_meV_per_atom": 109, "cohesive_energy_eV_per_atom": 3.81, "band_gap_eV": 0.0, "states_at_fermi_level_per_eV_per_atom": 0.34, "unenhanced_sommerfeld_coefficient_mJ_per_K2_per_mol_of_atoms": 0.79, "density_g_per_cm3": 5.5, "volume_Å3_per_atom": 23.36, "magnetic_order": "none", "dimensions_of_bonding": 3, "is_polar": false, "nearest_neighbours_Å": {"Ca–Ag": 3.12, "Ca–Ge": 3.12, "Y–Ag": 3.12}, "neighbours": {"Ca": "4 Ag at 3.12 Å, 4 Ge at 3.12 Å and 6 Y at 3.60 Å", "Y": "4 Ag at 3.12 Å, 4 Ge at 3.12 Å and 6 Ca at 3.60 Å", "Ag": "4 Ca at 3.12 Å and 4 Y at 3.12 Å", "Ge": "4 Ca at 3.12 Å and 4 Y at 3.12 Å"}, "shortest_distances_of_other_pairs_Å": {"Ag–Ge": 3.6}, "lowest_mixture_of_other_formulas": [{"formula": "Y4Ge3", "space_group": "I-43d", "share_of_atoms": 0.438, "formation_energy_eV_per_atom": -1.013, "structure_is_by_analogy": true}, {"formula": "CaAg2", "space_group": "Imma", "share_of_atoms": 0.375, "formation_energy_eV_per_atom": -0.28, "structure_is_from": "the Materials Project"}, {"formula": "Ca2Ge", "space_group": "Pnma", "share_of_atoms": 0.188, "formation_energy_eV_per_atom": -0.723, "structure_is_from": "the Materials Project"}], "energy_above_that_mixture_meV_per_atom": 109}, "notes_on_the_results": {"notes": ["No lower state came from starting with parallel spins."]}, "run_times": {"relaxation_and_ground_state": ["The learned potential PET-MAD, first guess at the structure, which DFT may not use (4 atoms): 11 s on 4 vCPUs (AMD EPYC).", "r²SCAN single point, 4 runs (4 atoms): from 7 s (7×7×7 k-mesh, light settings) to 9 s (5×5×5 k-mesh, spin-polarised) on 4 vCPUs (AMD EPYC), summing to 31 s.", "r²SCAN relaxation, 2 runs (4 atoms, 4 steps): 10 s (432 k-points) and 16 s (13×13×13 k-mesh) on 4 vCPUs (AMD EPYC).", "r²SCAN single point with band energies (4 atoms, 8×8×8 k-mesh, bands at 96 k-points): 15 s on 4 vCPUs (AMD EPYC).", "Together these used 5.5 vCPU-minutes."]}}